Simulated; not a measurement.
{"formula": "LaAg2Si2", "space_group": "I4/mmm", "property": "optical response and colour of a metal", "method": {"name": "r²SCAN", "program": "dft", "known_error": "In our tests on 21 metals, its reflectance near 633 nm missed the measured one by 4 percentage points in the median, but by 19 to 28 in copper, TiN and AuAl₂, and in an earlier test by 38 in VN."}, "notes": ["The spectrum is that of independent particles, without local fields or spin–orbit coupling. The free electrons' damping isn't calculated, but taken as 0.1 eV. The transitions between bands are smeared by 0.1 eV, and their lifetimes, which would smooth peaks and dips, are left out.", "A reflectance is a flat surface's at normal incidence, and the colour is that of its mirror reflection in daylight. They and ε are means over polarisations. The film is free-standing and has that mean ε, and the sunlight is AM1.5G. The sphere is far smaller than the wavelength, and a value for a range is a mean over photon energy. The dip is the lowest clear local minimum from 390 to 750 nm, and its place is only rough.", "r²SCAN puts the filled d bands of Ag too high, so any transitions from them begin too low, in a true metal by some tenths of an eV. r²SCAN misplaces the f levels of La, so the transitions from or to them are unreliable.", "The lowest plasmon is taken as the first energy at which ε₁ rises through zero with an ε₂ under 2, or under 5 if that zero is sharp. The strongest peak of energy loss can lie far higher. Over 8 eV ε₁ often grazes zero, so the plasmon can be many eV wide, and another zero could have counted. Its energy hasn't been tested against measurement."], "values": {"unscreened_plasma_energy_of_free_electrons_eV": 4.33, "least_unscreened_plasma_energy_over_polarisations_eV": 4.25, "polarisation_of_plasmon_and_onset": "none, as they are those of the mean ε", "lowest_plasmon_eV": 13.48, "interband_onset_eV": null, "reflectance_percent": {"450 nm": 48, "550 nm": 46, "633 nm": 43, "650 nm": 42}, "permittivity_at_633_nm": {"ε1": 5.6, "ε2": 13}, "dip_in_reflectance": {"wavelength_nm": 690, "reflectance_percent": 42}, "interband_ε2": {"0.5 eV": 4.8, "0.75 eV": 30, "1 eV": 31, "1.25 eV": 22, "1.5 eV": 15, "2 eV": 14, "3 eV": 15, "5 eV": 8.4}, "colour_CIELAB": {"L*": 73, "a*": -1, "b*": -3, "C*": 3}, "sunlight_absorbed_by_an_opaque_piece_percent": 48, "daylight_through_a_10_nm_film_percent": 29, "width_of_hyperbolic_range_eV": 0.0, "absorption_of_a_small_sphere_in_water_um2_per_um3": {"400 to 700 nm": 14, "700 to 1350 nm": 7.8}, "mean_interband_ε2_from_800_to_2500_nm": 23}, "structure": {"cell": {"a": 4.312, "c": 10.633}, "sites": [["La", "2a", 0, 0, 0], ["Ag", "4d", 0, 0.5, 0.25], ["Si", "4e", 0, 0, 0.3899]], "relaxed_in": "r²SCAN", "starting_structure": "a measured one from the Crystallography Open Database"}, "ground_state": {"method": "r²SCAN", "program": "dft", "energy_above_hull_meV_per_atom": 0, "magnetic_order": "none"}, "notes_on_the_results": {"notes": ["The free electrons' plasma energy is 4.33 eV (4.4 across c and 4.3 along c). The mean ε₁ first rises through zero at 0.64 eV, but with an ε₂ of 23 that is too damped to count as a plasmon. The lowest zero that is sharp, or has little loss, is the plasmon at 13.48 eV.", "Up to 8 eV, the mean ε₂ of the transitions between bands has local peaks of 36 at 0.9 eV and 16 at 2.8 eV. It is already over 1 at 0.3 eV, the lowest energy that is looked at, so no onset is given. A clear window, in which it stays under 1 just above the plasmon, is looked for only where the plasmon lies under 5 eV.", "At 633 nm, by axis, ε is 8.1 + 12i across c and 0.70 + 17i along c. Depending on the polarisation, it reflects 39% across c and 50% along c, a contrast of 11 points.", "The absorption of a small sphere of it in water has no strong, clear peak between 0.5 and 5 eV, but rises to 54 μm² per μm³ by 5 eV. The sphere's plasmon needs ε₁ near −3.5 and a small ε₂.", "From 2.42 eV to 3.34 eV, ε₁ is negative for one polarisation and positive for another, and that is the widest of several such stretches. But to count as hyperbolic it has to be larger in size than ε₂ in both, and no such range is 0.05 eV wide. Within that stretch it comes nearest at 2.87 eV, where ε is 3.0 + 17i across c and −2.4 + 14i along c."]}, "run_times": {"this_property": ["r²SCAN single point with independent-particle optics (5 atoms, 576 k-points, 42 empty bands): 2.5 min on 4 vCPUs (Intel Xeon)."]}}